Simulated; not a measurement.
{"formula": "Sc3MnAl3Si2", "space_group": "P-62m", "property": "magnetic ground state among collinear orders", "method": {"name": "r²SCAN", "program": "dft", "known_error": "On metals of V to Ni other than oxides and halides in our tests, it told rightly whether a magnet has a net moment or is an antiferromagnet in 82 of 96, made strong magnets' net moments 14% too large on average, and gave moments to 13 of 22 that have no magnetic order. Its competing phases and elements may have used any of our builds. Put on one zero, their energies agreed within 0.13 meV per atom in nine of ten, but about one magnetic run in fifty ended in another state."}, "notes": ["The moments are spins alone, and a site's is that within a sphere whose radius is about 0.4 of its atom's shortest bond.", "Plain r²SCAN's moments in the antiferromagnetic metals that we tested were about right where the measured ones are large, but 1 to 2 μB too high where those are about 2 μB or less. Plain r²SCAN also gives moments, small or large, to many metals that have no magnetic order."], "caution": "Some of these results are doubtful; see the notes after them.", "values": {"magnetic_order": "antiferromagnetic", "kind_of_order_is_decided_in_this_method": true, "net_moment_μB_per_formula_unit": 0.0, "site_moments_μB": {"Sc": [0.08, -0.08], "Mn": [2.92, -2.92]}, "list_of_orders": [{"order": "the ground state's order (spins opposed in all of the Mn–Mn pairs at 4.04 Å and none at 6.60 Å)", "energy_meV_per_magnetic_atom": -157}, {"order": "spins opposed in all of the Mn–Mn pairs at 4.04 Å and 2/3 at 6.60 Å", "energy_meV_per_magnetic_atom": -133}, {"order": "spins opposed in none of the Mn–Mn pairs at 4.04 Å and 2/3 at 6.60 Å", "energy_meV_per_magnetic_atom": -36}, {"order": "parallel spins", "energy_meV_per_magnetic_atom": 0}]}, "structure": {"cell": {"a": 6.634, "c": 4.022}, "sites": [["Sc", "3f", 0.4191, 0, 0], ["Mn", "1a", 0, 0, 0], ["Al", "3g", 0.758, 0, 0.5], ["Si", "2d", "1/3", "2/3", 0.5]], "relaxed_in": "r²SCAN", "starting_structure": "a calculated one from the Open Quantum Materials Database"}, "ground_state": {"method": "r²SCAN", "program": "dft", "energy_above_hull_meV_per_atom": 0}, "notes_on_the_results": {"notes": ["By their coarse meshes of k-points, the list's energies can be several meV off.", "Spins are opposed in all of the Mn–Mn pairs at 4.02 Å. The spins form alternating (001) layers, 4.0 Å apart.", "This is the lowest state found from nine collinear starts. The list's distances and energies, per Mn, are from rougher runs with fewer k-points, on the structure relaxed from parallel spins. With the two compared states relaxed and with the full k-points, this state lies 170 meV per Mn below parallel spins. The list leaves out the state without moments, which lies at +633."]}}